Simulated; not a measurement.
{"formula": "SiC", "space_group": "R3m", "property": "point defect", "of": {"defect": "C vacancy", "site": ["C", "3a", 0, 0, 0.25]}, "method": {"name": "HSE06 supercell at one k-point, with the atoms held where r²SCAN left them after a search in PBEsol, and corrected for its size", "program": "VASP 6.6.1, with our DFT code for the band gap and the permittivities, and pydefect 0.10.1 for the correction", "known_error": "Seven anion vacancies' levels were 0.5 eV from measured ones on average."}, "notes": ["The remaining notes are on the crystal's structure and ground state.", "The gap in r²SCAN is typically 20 to 30% too narrow, by our tests."], "caution": "Some of these results are doubtful; see the notes after them.", "values": {"host_band_gap_eV": 2.92, "stable_charges": [2, 1, 0, -1, -2], "transition_levels": [{"charges": "+2/+1", "above_valence_band_eV": 1.7, "below_conduction_band_eV": 1.22}, {"charges": "+1/0", "above_valence_band_eV": 1.89, "below_conduction_band_eV": 1.03}, {"charges": "0/-1", "above_valence_band_eV": 2.83, "below_conduction_band_eV": 0.09}, {"charges": "-1/-2", "above_valence_band_eV": 2.86, "below_conduction_band_eV": 0.06}]}, "structure": {"cell": {"a": 3.078, "c": 68.004}, "sites": [["Si", "3a", 0, 0, 0], ["Si", "3a", 0, 0, 0.0741], ["Si", "3a", 0, 0, 0.1482], ["Si", "3a", 0, 0, 0.2223], ["Si", "3a", 0, 0, 0.2963], ["Si", "3a", 0, 0, 0.4445], ["Si", "3a", 0, 0, 0.5926], ["Si", "3a", 0, 0, 0.7037], ["Si", "3a", 0, 0, 0.8519], ["C", "3a", 0, 0, 0.0278], ["C", "3a", 0, 0, 0.1019], ["C", "3a", 0, 0, 0.1759], ["C", "3a", 0, 0, 0.25], ["C", "3a", 0, 0, 0.3241], ["C", "3a", 0, 0, 0.4723], ["C", "3a", 0, 0, 0.6205], ["C", "3a", 0, 0, 0.7316], ["C", "3a", 0, 0, 0.8797]], "relaxed_in": "r²SCAN", "starting_structure": "a measured one from the Crystallography Open Database"}, "ground_state": {"method": "r²SCAN", "program": "our DFT code", "energy_above_hull_meV_per_atom": 0, "magnetic_order": "none"}, "notes_on_the_results": {"notes": ["Charges from +4 to −2 were calculated, in a supercell of 162 atoms whose images lie 9.2 Å apart. There, at one mean-value k-point, away from Γ, VASP relaxed 20 defect structures with PBEsol, and then, with r²SCAN, the best at each charge that the defect held. A relaxation stops, often at its first step in the second functional, once it is predicted to gain under 4 meV more in the first or 8 meV in the second, and that gain is counted. One that runs out of steps may have up to 50 meV left. The size correction (after Kumagai and Oba) uses a static permittivity of 9.8 to 10.3 by axis. Of three sites it is on the one that is lowest at a charge of +4, by 0.03 and 0.18 eV in PBEsol. Its other charges were started only there, and on another site its levels may differ. Of the nine sites that C has, only three were calculated.", "VASP then ran HSE06 on five of the defect's structures and on the perfect cell, with the atoms held. Those are the states that were stable in r²SCAN or might become so, and the hybrid hasn't tested any other charge. The valence-band top is the perfect cell's highest level, moved by r²SCAN's step from its k-point to the true top, and the gap of 2.9 eV is HSE06's by our DFT code.", "As the Fermi level rises through the gap, the defect's charge goes from +2 to +1, then 0, then −1, then −2. (+2/+1) lies 1.70 eV above the valence-band top and 1.22 eV below the conduction-band bottom. (+1/0) lies 1.89 eV above the valence-band top and 1.03 eV below the conduction-band bottom. (0/−1) lies 2.83 eV above the valence-band top and 0.09 eV below the conduction-band bottom. (−1/−2) lies 2.86 eV above the valence-band top and 0.06 eV below the conduction-band bottom.", "Counting from the valence-band top, the study from r²SCAN's energies, in the same gap, has (+2/+1) at 1.68 eV; (+1/0) at 2.01 eV; (0/−1) at 2.78 eV; (−1/−2) at 2.88 eV.", "At a charge of +2, its 4 nearest Si (at first 1.89 Å away) move about 0.15 Å outwards. At a charge of +1, with one unpaired electron and 51% of the atoms' spin on three Si, its 4 nearest Si (at first 1.89 Å away) move about 0.05 Å outwards. At a charge of 0, its 4 nearest Si (at first 1.89 Å away) move about 0.05 Å inwards. At a charge of −1, with one unpaired electron and 53% of the atoms' spin on two Si, its 4 nearest Si (at first 1.89 Å away) move about 0.1 Å inwards. At a charge of −2, its 4 nearest Si (at first 1.89 Å away) move by up to 0.6 Å inwards.", "That near the conduction-band bottom, and at so high a charge, (−1/−2) may not lie in the gap at all, given the error of the correction for the cell's size.", "The charges +1 and −1 are stable by 0.09 eV at most, which is within this method's error, so they may not all be stable. HSE06 often makes so wide a gap too narrow, by a few tenths of an eV or, in the widest, by over 2 eV, so levels may lie further from one edge or both than is given, and one just inside the true gap may be missed."]}, "run_times": {"this_property": ["Our DFT code, r²SCAN single point (18 atoms, 64 k-points): 4 s on 4 vCPUs (Intel Xeon 6975P-C).", "Our DFT code, HSE06 single point with band energies (18 atoms, 64 k-points, bands at 2 k-points): 58 s on 16 vCPUs (Intel Xeon).", "Our DFT code, r²SCAN single point with band energies (18 atoms, 100 k-points, bands at 4 k-points): 8 s on 4 vCPUs (AMD EPYC).", "Our DFT code, r²SCAN DFPT Γ-point phonons, permittivity and Born charges with their ground state (18 atoms, 64 k-points, further k-points of its own for the field's response): 91 s on 4 vCPUs (Intel Xeon 6975P-C).", "pydefect, finite-size charge corrections, 25 runs: 2 to 4 s each on 4 vCPUs, summing to 64 s.", "Its runs, timed or not, include those on the perfect crystal, and the semilocal search for the defect's structures."]}}